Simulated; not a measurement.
{"formula": "CaY2Se4", "space_group": "Cmcm", "property": "refractive index and optical absorption", "method": {"name": "r²SCAN+rVV10 by independent particles, moved to HSE06's gap, without excitons, local fields, phonons or spin–orbit coupling", "program": "dft", "known_error": "In our tests on 54 crystals with direct gaps over 1.2 eV, it missed the refractive index measured below the gap by 3% on average, while Abbe numbers were about a quarter too high, and absorption near the edge was often only half the measured."}, "notes": ["The onsets share the error of HSE06's gap. In our tests on 150 semiconductors to which it gave 1 to 4 eV, HSE06 missed the measured gap by 0.3 eV on average, and was up to about 1 eV too narrow in ionic ones.", "Coordinates of k are in the reciprocal axes of the conventional cell.", "The remaining notes are on the crystal's structure and ground state.", "The gap in r²SCAN+rVV10 is typically 20 to 30% too narrow, by our tests."], "caution": "Some of these results are doubtful; see the notes after them.", "structure": {"cell": {"a": 4.039, "b": 13.341, "c": 13.838}, "sites": [["Ca", "4c", 0, 0.1137, 0.25], ["Y", "8f", 0, 0.3657, 0.0709], ["Se", "4a", 0, 0, 0], ["Se", "4c", 0, 0.4595, 0.25], ["Se", "8f", 0, 0.2743, 0.619]], "relaxed_in": "r²SCAN+rVV10", "starting_structure": "a calculated one from the Alexandria database"}, "values": {"refractive_index_at_long_wavelengths": 2.52, "electronic_permittivity": 6.33, "refractive_index_at_589_nm": 2.73, "refractive_index_at_589_nm_by_polarisation": {"along a": 2.76, "along b": 2.75, "along c": 2.67}, "birefringence_at_long_wavelengths": 0.047, "birefringence_at_589_nm": 0.088, "abbe_number": null, "onset_of_direct_absorption_at_1_per_μm_eV": 2.47, "onset_above_band_gap_eV": 0.75, "onset_of_direct_absorption_at_10_per_μm_eV": 3.14, "direct_absorption_at_589_nm_per_μm": 0, "efficiency_of_an_ideal_solar_cell_0.5_μm_thick_by_direct_absorption_percent": 9.1}, "ground_state": {"method": "r²SCAN+rVV10", "program": "dft", "energy_above_hull_meV_per_atom": 16, "magnetic_order": "none"}, "notes_on_the_results": {"notes": ["Every transition is moved up by 0.45 eV, which makes the least direct gap 2.14 eV, as in HSE06. The band gap in HSE06 is 1.72 eV, and without phonons nothing is absorbed between the two.", "The transition across r²SCAN+rVV10's least direct gap, at a point near k = (0, 0.67, 0), is forbidden or nearly so: its Kane energy 2|p|²/m is under 0.01 eV. The first transition at that point whose mean Kane energy is 1 eV or more lies 0.95 eV higher.", "Direct absorption that is under 1 per μm, but can still matter in a thick piece, begins at the least direct gap of 2.14 eV.", "Some polarisation reaches 1 per μm at 2.41 eV, and at 2.78 eV all of them do, a spread of 0.37 eV. By axis, it is first reached at 2.50 eV along a, 2.41 eV along b and 2.78 eV along c.", "Up to 9 eV, the mean ε₂, smoothed by 0.1 eV, has peaks of 10 at 4.4 eV and 8.4 at 6.6 eV.", "The mean index rises by 0.2259 from 656 to 486 nm, for an Abbe number of 7.7, which doesn't count, since the crystal absorbs at or near those wavelengths.", "Sunlight (AM1.5G) offers 21.9 mA/cm² above the band gap of 1.72 eV, of which a film 500 nm thick on a mirror, with no reflection at its front, absorbs 7.1 by direct transitions. With only the radiative loss of a perfect absorber with that gap, a film's efficiency would be 9.1%. With so indirect a gap a real film also absorbs with a phonon's help, as silicon does, and could be far more efficient.", "Spin–orbit coupling, which is left out, narrows the band gap by 0.06 eV, and may move the onsets by as much. The absorption at 589 nm could then be much stronger.", "The remaining notes are on the crystal's structure and ground state.", "The crystal lies 16 meV per atom above another structure of this formula, one built by analogy with a form of CaY₂S₄, in space group Pnma."]}, "run_times": {"this_property": ["HSE06 single point with band energies (14 atoms, 40 k-points, bands at 3 k-points): 42 s on 16 vCPUs (AMD EPYC).", "r²SCAN+rVV10 single point with independent-particle optics (14 atoms, 48 k-points, 24-point k-mesh for the optics, 194 bands, k·p interpolation between the k-points): 1.7 min on 4 vCPUs (AMD EPYC).", "r²SCAN+rVV10 single point with independent-particle optics (14 atoms, 48 k-points, 1 k-point for the optics, 56 empty bands): 31 s on 4 vCPUs (AMD EPYC).", "Together these used 20 vCPU-minutes."]}}